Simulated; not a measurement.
{"property": "migration barrier of a dopant or an impurity", "host": "ZnTe", "host_structure": "zinc-blende", "guest": "Pt", "defect": "interstitial Pt", "charge": 0, "unpaired_electrons": 0, "choice_of_charge": "A rough first look in r²SCAN tried the charges +2, +1 and 0, and set aside +2, for which it had no lowest form that held its carriers. This one was taken as the lowest of the rest over part of the gap. It needn't be the stable one at a given Fermi level.", "definition": "The highest point of the lowest path that was found on which the guest can travel without end in at least one direction, counted from the defect's lowest form (a form is a relaxed local minimum), at a fixed charge and spin. As for diffusion in equilibrium, the path needn't pass through that form, though a guest that starts there has to get out of it first. The guest may take a host atom's site while that atom stays beside it (within 3.3 Å for the lowest form, unless the path has a lower one, and about 4.7 Å on the way, or 0.3 Å more in the larger cell). It leaves out the energy to form the defect, and any trapping at others.", "method": "Plane-wave PAW DFT in our DFT code, on the host's r²SCAN lattice, with the supercell fixed and all atoms free. Forms were relaxed from many starts and joined by climbing-image elastic bands, in r²SCAN at 420 eV, in 64 sites with 2×2×2 k-points. The search then went on from its low forms and hops in 128 sites with one mean-value k-point. In all it took 69 relaxations and 45 bands in r²SCAN. r²SCAN's barrier is from single points on the deciding structures, at 520 eV with 2×2×2 k-points. HSE06's adds to each of those the change from r²SCAN to HSE06 in the 64-site cell, where both relaxed the forms and the bands. HSE06 had no search of its own. The barrier has no spin polarisation. Single points at 420 eV, with the searches' k-points, then tested the lowest form and the highest saddle against r²SCAN's triplet and, if that lay under 2.5 eV above, against a start with opposite spins. Warnings about magnetism can come from those. There is no zero-point, thermal, spin–orbit or added dispersion term.", "known_errors": "Against measured barriers of interstitials, r²SCAN missed 13 in covalent semiconductors, mostly silicon, by 0.11 eV on average (at worst 0.75 too low); 5 of H, Li and He in TiO₂, SnO₂ and In₂O₃ by 0.42 eV on average (at worst 1.15 too low); and 10 loosely measured ones, most in nitrides, by 0.43 eV on average (at worst 1.15 too low). HSE06 did about as well. None was of a halogen or in HfO₂, ZrO₂ or Al₂O₃, and a measured barrier can include trapping or be along a harder direction. The search can miss a lower form or path. A second one, with other random starts and twice the effort, moved 3 of 97 barriers by over 0.1 eV. VASP, on the same structures, came within 0.02 eV of 18 r²SCAN barriers of closed-shell defects in hosts with a gap, on average, and 0.11 at worst.", "migration_barrier_eV": {"r2SCAN": 0.55, "HSE06": 0.54}, "r2SCAN_barrier_is_for_travel": "in all three dimensions", "directions": {"about": "These are r²SCAN's as relaxed, and those by extent count from form A. Directions and planes are in the conventional cell, and stand for their equivalents, which together may span more dimensions than one path does. All but the lowest had a lighter search, and so are upper bounds.", "r2SCAN_barriers_by_extent_of_travel_eV": {"in all three dimensions": 0.58}}, "path": {"about": "Structures and energies here are r²SCAN's as relaxed, before the final single points, and energies count from form A. A letter stands for all of a form's copies by symmetry, and a hop may be taken either way. Up to five of the lowest forms are listed, with those on the path. Other atoms than those named may lie well off their sites. A hop's end can differ from its form's energy, since with few k-points the copies do, and since nearly alike structures count as one form.", "forms": {"A": {"r2SCAN_energy_eV": 0.0, "is": "Pt between the sites. Nearest to the guest are 3 Zn at 2.54 to 2.57 Å and 3 Te at 2.69 to 2.70 Å."}, "B": {"r2SCAN_energy_eV": 0.53, "is": "Pt 0.4 Å from a site of Zn, with a displaced Zn atom 2.4 Å from it. Nearest to the guest are 1 Zn at 2.41 Å and 4 Te at 2.64 to 2.75 Å."}}, "hops": [{"hop": 1, "between": ["A", "A"], "largest_moves": "Pt by 2.2 Å", "r2SCAN_energies_along_it_eV": [0.0, 0.22, 0.58, 0.37, 0.13, 0.07], "is_the_highest": true}, {"hop": 2, "between": ["A", "A"], "largest_moves": "Pt by 2.0 Å", "r2SCAN_energies_along_it_eV": [0.0, 0.15, 0.41, 0.27, 0.06, 0.0]}], "a_sequence_of_hops_that_repeats": [1, 2], "at_the_highest_saddle": "Nearest to the guest are 1 Zn at 2.44 Å, 3 Zn at 2.66 to 2.82 Å and 3 Te at 2.70 to 2.90 Å."}, "r2SCAN_as_relaxed_by_sites_in_the_supercell_eV": {"64": 0.56, "128": 0.58, "64, for the larger cell's form and saddle": 0.56}, "structures": {"about": "The cells are the host's r²SCAN ones. The atoms are those within 4.5 Å of the guest, in Å from it, as r²SCAN relaxed them. The saddle needn't lie beside the lowest form.", "space_group": "F-43m (216)", "conventional_cell_ang": [[6.114, 0.0, 0.0], [0.0, 6.114, 0.0], [0.0, 0.0, 6.114]], "supercell_ang": [[0.0, 12.227, 12.227], [12.227, 0.0, 12.227], [12.227, 12.227, 0.0]], "lowest_form": ["Pt 0.00 0.00 0.00", "Zn -2.32 0.73 0.73", "Zn 0.75 -2.34 0.72", "Zn 0.75 0.72 -2.35", "Te -0.79 -0.84 2.43", "Te -0.79 2.43 -0.84", "Te 2.44 -0.82 -0.82", "Te 2.26 2.24 2.24", "Zn 0.77 0.74 3.83", "Zn 0.77 3.83 0.74", "Zn -2.29 -2.31 -2.31", "Zn 3.85 0.75 0.74", "Te -3.86 -0.80 -0.80", "Te -0.78 -3.88 -0.81", "Te -0.78 -0.80 -3.88"], "highest_saddle": ["Pt 0.00 0.00 0.00", "Zn -1.46 1.51 1.24", "Zn 1.76 -1.74 0.98", "Te 0.26 -0.24 2.68", "Zn -1.14 -1.70 -1.92", "Zn 1.71 1.16 -1.92", "Te -2.82 -0.21 -0.46", "Te 0.24 2.85 -0.47", "Te 0.31 -3.40 -0.50", "Te 3.41 -0.29 -0.51", "Te 0.29 -0.27 -3.62"]}, "warnings_in_any_run_including_those_set_aside": {"cutoff_below_recommended": "The cutoff of 420 eV is below the recommended 500 eV.", "neb_end_point": "The last end point has a residual force of 0.0617 eV/Å, so the barrier from this end point is underestimated.", "neb_electronic_states": "The barrier may be based on energies from two different electronic states.", "lost_moment": "An atom or the cell lost its initial magnetic moment."}, "run_times": ["a first look at one charge, with several r²SCAN relaxations side by side, in our DFT code (65 atoms): 1,474 s on 16 vCPUs (AMD EPYC).", "a stretch of the search, which is many r²SCAN relaxations and elastic bands, in our DFT code, 6 runs (65 to 129 atoms): 733 to 6,764 s each on 16 vCPUs (AMD EPYC).", "r²SCAN single point, in our DFT code, 2 runs (65 atoms): 102 to 297 s each on 16 vCPUs (AMD EPYC).", "r²SCAN single point, at the higher cutoff and on the finer mesh, in our DFT code, 3 runs (129 atoms): 263 to 286 s each on 16 vCPUs (AMD EPYC).", "relaxations in r²SCAN and then in HSE06, in our DFT code (65 atoms): 451 s on 16 vCPUs (AMD EPYC).", "elastic bands in r²SCAN and then in HSE06, with their ends' relaxations, in our DFT code, 2 runs (65 atoms): 822 to 934 s each on 32 vCPUs (AMD EPYC).", "HSE06 single point, in our DFT code (65 atoms): 325 s on 16 vCPUs (AMD EPYC).", "r²SCAN single points that test a closed shell against spin-polarised states, in our DFT code (129 atoms): 526 s on 16 vCPUs (AMD EPYC).", "r²SCAN and HSE06 single points that test a closed shell against spin-polarised states, in our DFT code, 2 runs (65 atoms): 1,535 to 2,210 s each on 16 vCPUs (AMD EPYC)."]}